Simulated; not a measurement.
{"material": "amorphous Ge₂₄Se₇₆", "family": "infrared chalcogenide glasses", "design": {"base": "Se", "second": "Ge", "second_percent": 24, "third": null, "third_percent": 0, "fourth": null, "fourth_percent": 0}, "nominal_atomic_percent": {"Ge": 24.0, "Se": 76.0}, "method": "One cell of this glass, which learned potentials quenched from the melt and DFT then relaxed. One cell's values scatter about the glass's. The melts were cooled under a load, which was chosen to bring six trial glasses near their measured densities. So fast a quench leaves more disorder than a real glass has, and the composition may really crystallise or unmix. VASP then calculated the cells in r²SCAN+rVV10 at one k-point, without spin. A cell counts as relaxed if no force is over 0.15 eV/Å. A learned potential proposes how the ions follow a strain or a field, and directions in which it slides are pinned. That can leave one cell's modulus a fifth too high. The moduli are Voigt's averages, an upper bound. Neighbours are counted within 0.4 Å of the sum of their covalent radii but not across four-membered rings, and their means are over the atoms. The mean bond length averages each kind of bond's median. The formation energy is from the elements' crystals and molecules, whose runs had their own cutoff and k-meshes, with no correction. The electrons' responses are plain r²SCAN's. The spectrum is of independent electrons on a finer mesh, with the empty bands raised by HSE06's shift. Tauc's line is fitted where α is 100,000 to 400,000 per cm. The index is at 1550 nm, from that spectrum alone. The index leaves out the defects' absorption, below the Tauc gap or under 0.25 eV in r²SCAN. A nearly gapless cell's index can be a fifth from the others'.", "check_against_measurements": {"summary": "Against measurements on chalcogenide films and glasses, this method's mean error, and its root-mean-square error in a change, were: density 3% low and 4% (32 cases, and 1 with no value); Young's modulus 14% low and 20% (32 cases); index 7% high and 11% (18 cases); dielectric constant κ 4% high and 24% (8 cases, and 2 with no value); Tauc gap 22% low and 29% (27 cases). Over amorphous materials of all sorts, they were 1% high and 2% for 50 bond lengths, and 1% high and 13% for 53 coordination numbers. Between like materials the Tauc gap did no better than predicting no change. There were too few cases to judge dielectric constant κ. No formation energy or thermal conductivity was compared.", "properties": {"density": {"bar": "met", "least_change_taken_as_resolved": "10%"}, "Young's modulus": {"bar": "missed, with an error in a change of 20%, against a bar of 13% and 44% for predicting no change", "least_change_taken_as_resolved": "22%"}, "refractive index": {"bar": "missed, with an error in a change of 11%, against a bar of 3.5% and 22% for predicting no change", "least_change_taken_as_resolved": "13%"}, "mean bond length": {"bar": "missed, with an error in a change of 2.7% among films, against a bar of 2% and 22% for predicting no change", "least_change_taken_as_resolved": "4%"}, "mean coordination number": {"bar": "missed, with an error in a change of 13% (15% among films), against a bar of 10% and 69% for predicting no change", "least_change_taken_as_resolved": "17%"}}, "failed": {"Tauc gap, between like materials": "an error in a change of 29%, against a bar of 9% and 24% for predicting no change"}}, "atoms_in_the_cell": {"Ge": 24, "Se": 76}, "density_g_per_cm3": 4.141, "youngs_modulus_gpa": 13.877, "mean_coordination": 2.48, "mean_bond_length_angstrom": 2.373, "formation_energy_ev_per_atom": -0.135, "static_dielectric_constant": 7.317, "refractive_index": 2.424, "tauc_gap_ev": 1.977, "bulk_modulus_gpa": 9.64, "shear_modulus_gpa": 5.506, "electronic_dielectric_constant": 5.848, "hse06_gap_between_levels_at_gamma_ev": 2.03, "failures": [], "structure_from_the_learned_potential": {"cubic_cell_side_angstrom": 14.588, "positions_angstrom": {"Ge": [[9.227, 12.184, 2.034], [11.469, 4.134, 4.925], [13.994, 5.31, 2.777], [9.22, 3.347, 0.222], [8.608, 10.053, 4.203], [4.081, 7.512, 3.439], [11.884, 13.754, 4.973], [10.841, 5.302, 11.194], [9.889, 5.274, 7.783], [11.761, 1.705, 11.622], [3.622, 3.726, 10.958], [2.961, 3.455, 14.394], [4.476, 7.787, 6.927], [8.26, 8.292, 6.711], [1.623, 13.389, 2.27], [4.603, 1.931, 7.995], [13.52, 14.126, 10.611], [6.715, 11.656, 11.613], [9.29, 10.05, 13.748], [1.801, 2.575, 2.58], [13.395, 11.901, 8.068], [6.041, 13.35, 8.068], [12.636, 8.949, 13.184], [3.726, 12.365, 0.304]], "Se": [[6.28, 13.802, 12.626], [12.594, 13.577, 2.634], [13.058, 1.023, 5.886], [1.881, 6.596, 8.802], [1.735, 8.088, 3.39], [4.573, 9.231, 5.05], [1.216, 3.467, 8.16], [8.258, 13.734, 8.995], [11.995, 8.512, 0.884], [5.342, 8.146, 1.517], [5.794, 14.079, 5.829], [7.319, 2.991, 1.624], [13.203, 0.222, 12.833], [0.194, 8.892, 6.55], [3.51, 5.717, 6.295], [0.571, 7.052, 1.632], [13.756, 7.064, 12.158], [12.584, 1.387, 9.434], [8.283, 10.649, 6.484], [9.633, 8.419, 0.837], [9.517, 1.0, 11.988], [7.387, 5.257, 2.179], [1.164, 13.567, 10.065], [4.166, 2.263, 12.756], [6.543, 7.425, 8.084], [4.656, 11.157, 10.439], [9.289, 4.196, 9.778], [5.507, 11.047, 8.256], [8.152, 4.454, 12.977], [12.155, 11.665, 6.092], [1.026, 4.199, 4.128], [2.513, 2.012, 6.823], [4.522, 0.027, 9.399], [12.841, 4.089, 1.059], [12.493, 2.218, 3.912], [10.667, 9.381, 11.919], [12.455, 6.805, 10.236], [8.558, 11.701, 10.108], [1.557, 0.591, 3.82], [11.862, 4.104, 7.239], [9.258, 14.494, 2.687], [1.48, 2.838, 10.38], [9.891, 1.101, 14.296], [5.222, 3.844, 9.238], [2.015, 13.995, 0.011], [1.167, 10.082, 14.538], [6.007, 6.19, 0.435], [8.379, 7.704, 4.417], [0.049, 6.706, 7.089], [3.898, 5.922, 11.829], [9.411, 6.414, 12.721], [0.603, 13.444, 7.794], [5.948, 13.232, 0.265], [9.507, 14.137, 4.982], [9.141, 3.739, 4.553], [10.231, 7.631, 7.89], [4.867, 5.484, 4.393], [2.442, 5.675, 13.646], [13.974, 9.705, 8.645], [10.673, 10.878, 3.378], [9.883, 12.252, 14.348], [12.182, 3.828, 12.51], [7.033, 9.791, 13.04], [10.582, 4.812, 1.534], [3.471, 11.935, 2.627], [6.393, 1.696, 6.432], [8.035, 4.794, 6.355], [2.942, 8.618, 8.585], [14.344, 12.027, 2.82], [12.327, 6.245, 4.167], [4.021, 3.011, 1.857], [3.242, 10.448, 13.517], [0.776, 2.647, 0.424], [14.022, 10.916, 13.157], [12.186, 12.252, 10.077], [7.181, 11.123, 2.634]]}}, "structure_relaxed_by_dft": {"cubic_cell_side_angstrom": 14.589, "positions_angstrom": {"Ge": [[9.154, 12.247, 2.073], [11.458, 4.124, 4.901], [14.001, 5.302, 2.773], [9.283, 3.383, 0.241], [8.61, 10.046, 4.197], [4.062, 7.528, 3.427], [11.928, 13.752, 4.968], [10.823, 5.369, 11.194], [9.888, 5.23, 7.78], [11.716, 1.781, 11.594], [3.519, 3.685, 10.887], [2.98, 3.39, 14.368], [4.499, 7.769, 6.93], [8.287, 8.268, 6.719], [1.58, 13.391, 2.255], [4.587, 1.787, 7.896], [13.509, 14.237, 10.561], [6.794, 11.65, 11.669], [9.286, 10.083, 13.846], [1.815, 2.576, 2.584], [13.426, 11.921, 8.072], [6.142, 13.237, 8.041], [12.614, 8.934, 13.244], [3.692, 12.357, 0.286]], "Se": [[6.274, 13.802, 12.615], [12.561, 13.577, 2.615], [13.088, 1.037, 5.873], [1.801, 6.783, 8.977], [1.704, 8.097, 3.431], [4.609, 9.228, 5.05], [1.413, 3.623, 7.966], [8.204, 13.821, 9.174], [11.986, 8.515, 0.954], [5.365, 8.122, 1.502], [6.01, 13.966, 5.777], [7.343, 2.963, 1.582], [13.222, 0.343, 12.793], [0.135, 8.876, 6.495], [3.512, 5.711, 6.297], [0.556, 7.077, 1.646], [13.72, 7.046, 12.218], [12.457, 1.424, 9.364], [8.344, 10.637, 6.494], [9.626, 8.418, 0.895], [9.528, 0.981, 12.114], [7.36, 5.217, 2.196], [1.161, 13.793, 9.965], [4.016, 2.152, 12.656], [6.585, 7.362, 8.076], [4.765, 11.134, 10.478], [9.313, 4.167, 9.799], [5.727, 10.912, 8.34], [8.177, 4.407, 12.971], [12.245, 11.655, 6.053], [1.064, 4.221, 4.125], [2.414, 1.83, 6.853], [4.461, 14.423, 9.237], [12.869, 4.126, 1.005], [12.532, 2.244, 3.885], [10.66, 9.424, 11.999], [12.462, 6.872, 10.253], [8.678, 11.78, 10.218], [1.442, 0.58, 3.794], [11.844, 4.058, 7.217], [9.183, 14.542, 2.801], [1.29, 3.104, 10.24], [10.062, 1.151, 14.387], [5.162, 3.685, 9.191], [1.946, 13.954, 14.561], [1.147, 10.097, 0.046], [5.931, 6.125, 0.465], [8.411, 7.69, 4.42], [0.064, 6.71, 7.14], [3.931, 5.851, 11.791], [9.333, 6.422, 12.705], [0.541, 13.548, 7.716], [5.91, 13.235, 0.253], [9.555, 14.099, 5.067], [9.133, 3.673, 4.564], [10.271, 7.588, 7.86], [4.839, 5.486, 4.371], [2.471, 5.609, 13.605], [14.016, 9.732, 8.63], [10.638, 10.912, 3.344], [9.785, 12.328, 14.376], [12.199, 3.899, 12.48], [7.045, 9.78, 13.108], [10.597, 4.9, 1.513], [3.459, 11.974, 2.622], [6.467, 1.608, 6.41], [8.034, 4.824, 6.319], [2.983, 8.691, 8.545], [14.293, 12.012, 2.772], [12.344, 6.238, 4.189], [4.053, 2.88, 1.833], [3.215, 10.381, 13.573], [0.766, 2.701, 0.448], [14.005, 10.901, 13.235], [12.227, 12.295, 10.082], [7.131, 11.139, 2.698]]}}, "run_times": ["melt and quench on a learned NEP in LAMMPS, and an anneal on PET-MAD-S 1.6, 6 runs (100 atoms): 842 to 1,371 s each on 4 vCPUs (AMD EPYC).", "r²SCAN+rVV10 relaxation in VASP, 6 runs (100 atoms): 357 to 792 s each on 16 vCPUs (AMD EPYC, Intel Xeon).", "r²SCAN response to a field in VASP, 4 runs (100 atoms): 1,113 to 3,768 s each on 16 vCPUs (AMD EPYC, Intel Xeon).", "r²SCAN+rVV10 force constants in VASP, 4 runs (100 atoms): 443 to 735 s each on 16 vCPUs (AMD EPYC, Intel Xeon).", "r²SCAN+rVV10 elastic constants in VASP, 6 runs (100 atoms): 684 to 1,395 s each on 16 vCPUs (AMD EPYC, Intel Xeon).", "HSE06 levels in VASP, 4 runs (100 atoms): 178 to 234 s each on 16 vCPUs (AMD EPYC, Intel Xeon).", "r²SCAN optical spectrum in VASP, 4 runs (100 atoms): 435 to 684 s each on 16 vCPUs (AMD EPYC, Intel Xeon)."]}